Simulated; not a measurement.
{"material": "amorphous SiO₂ on GaN", "family": "amorphous insulators on GaN and silicon carbide", "design": {"channel": "GaN", "host": "Si", "guest": null, "share": 0.1, "nitrogen": 0}, "what": "one periodic stack of amorphous SiO₂ and GaN(0001), with two interfaces", "formula": "Ga120H18N120O89Si40", "method": "Quenched from the melt with the learned potential PET-MAD, and partly relaxed in r²SCAN with the channel's inner planes held. The barriers use this stack's line-up, HSE06 edges for the channel, and dielectric-dependent PBE0 edges for the vibrating glass. The channel is two mirrored halves, whose backs are capped with hydrogen and face each other across a gap.", "check_against_measurements": {"summary": "Barriers for holes were compared with 18 photoemission values from three groups, mostly of simple oxides on GaN. A change of insulator within one group's values was 0.63 eV off, against 1.03 eV for predicting no change, but among the metal oxides alone it was hardly better than predicting no change. Barriers for electrons failed the same check (1.6 eV off, no better than no change), and oxynitrides, the interface's own dipole and the other properties are unchecked.", "properties": {"barrier for holes": {"bar": "missed, with an error in a change of 0.63 eV, where 0.5 was allowed and predicting no change gives 1.03", "least_change_taken_as_resolved": "0.65 eV"}}, "failed": {"barrier for electrons": "an error in a change of 1.63 eV, against a bar of 0.50 and 1.60 for predicting no change"}}, "caveats": ["The hybrid's gaps of these glasses can miss those of real films by about 2 eV either way. Silica's is 9.9 eV against a measured 8.9 (Afanas'ev and Stesmans, 2000), and MgO's barriers on GaN are 2.3 eV for holes and 0.1 for electrons, against a measured 1.2 and 2.8 (Supardan and colleagues, 2019)."], "caution": "Some of these results are doubtful; see the notes after them.", "against_photoemission": "In this design's mean, the barrier for holes is 0.33 eV above the median of 2 series of measurements (whose values span 1.2 eV).", "quench_ps": 13.8, "barriers_ev": {"electrons": 3.467, "holes": 3.209}, "r2scan_gap_at_one_k_point_ev": 2.407, "largest_force_left_ev_angstrom": 0.096, "structure_from_learned_potential": {"lattice_angstrom": [[9.567, 5.524, 0.0], [-9.567, 5.524, 0.0], [0.0, 0.0, 46.539]], "sites_fractional": [["Ga", 0.0076, 0.4939, 0.6054], ["Ga", 0.1759, 0.833, 0.605], ["Ga", 0.9998, 0.0064, 0.604], ["Ga", 0.1715, 0.3361, 0.6028], ["Ga", 0.3422, 0.6702, 0.6001], ["Ga", 0.3284, 0.1648, 0.6022], ["Ga", 0.5158, 0.5017, 0.6037], ["Ga", 0.6679, 0.8408, 0.6022], ["Ga", 0.5046, 0.0084, 0.5967], ["Ga", 0.6684, 0.3431, 0.6025], ["Ga", 0.8247, 0.6624, 0.6052], ["Ga", 0.8335, 0.167, 0.6028], ["N", 0.1681, 0.6628, 0.5897], ["N", 0.3318, 0.0017, 0.5881], ["N", 0.1645, 0.1685, 0.5886], ["N", 0.3426, 0.5, 0.5904], ["N", 0.505, 0.8407, 0.5864], ["N", 0.4957, 0.3284, 0.5884], ["N", 0.6696, 0.6757, 0.5883], ["N", 0.8345, 0.0041, 0.5878], ["N", 0.6718, 0.177, 0.5876], ["N", 0.8457, 0.5037, 0.5907], ["N", 0.0028, 0.8331, 0.593], ["N", 0.0042, 0.3305, 0.5892], ["Ga", 0.1657, 0.6658, 0.5476], ["Ga", 0.3319, 0.0001, 0.5465], ["Ga", 0.1656, 0.1667, 0.547], ["Ga", 0.335, 0.4992, 0.5475], ["Ga", 0.5015, 0.8339, 0.5456], ["Ga", 0.4992, 0.3324, 0.547], ["Ga", 0.6673, 0.668, 0.547], ["Ga", 0.8334, 0.0006, 0.5469], ["Ga", 0.6687, 0.1692, 0.5463], ["Ga", 0.8359, 0.5009, 0.5481], ["Ga", 0.0003, 0.8332, 0.5489], ["Ga", 0.0004, 0.3329, 0.5473], ["N", 0.0, 0.5, 0.5333], ["N", 0.1667, 0.8333, 0.5333], ["N", 0.0, 0.0, 0.5333], ["N", 0.1667, 0.3333, 0.5333], ["N", 0.3333, 0.6667, 0.5333], ["N", 0.3333, 0.1667, 0.5333], ["N", 0.5, 0.5, 0.5333], ["N", 0.6667, 0.8333, 0.5333], ["N", 0.5, 0.0, 0.5333], ["N", 0.6667, 0.3333, 0.5333], ["N", 0.8333, 0.6667, 0.5333], ["N", 0.8333, 0.1667, 0.5333], ["Ga", 0.0, 0.5, 0.4913], ["Ga", 0.1667, 0.8333, 0.4913], ["Ga", 0.0, 0.0, 0.4913], ["Ga", 0.1667, 0.3333, 0.4913], ["Ga", 0.3333, 0.6667, 0.4913], ["Ga", 0.3333, 0.1667, 0.4913], ["Ga", 0.5, 0.5, 0.4913], ["Ga", 0.6667, 0.8333, 0.4913], ["Ga", 0.5, 0.0, 0.4913], ["Ga", 0.6667, 0.3333, 0.4913], ["Ga", 0.8333, 0.6667, 0.4913], ["Ga", 0.8333, 0.1667, 0.4913], ["N", 0.1667, 0.6667, 0.4775], ["N", 0.3333, 1.0, 0.4775], ["N", 0.1667, 0.1667, 0.4775], ["N", 0.3333, 0.5, 0.4775], ["N", 0.5, 0.8333, 0.4775], ["N", 0.5, 0.3333, 0.4775], ["N", 0.6667, 0.6667, 0.4775], ["N", 0.8333, 1.0, 0.4775], ["N", 0.6667, 0.1667, 0.4775], ["N", 0.8333, 0.5, 0.4775], ["N", 0.0, 0.8333, 0.4775], ["N", 1.0, 0.3333, 0.4775], ["Ga", 0.1667, 0.6667, 0.4355], ["Ga", 0.3333, 1.0, 0.4355], ["Ga", 0.1667, 0.1667, 0.4355], ["Ga", 0.3333, 0.5, 0.4355], ["Ga", 0.5, 0.8333, 0.4355], ["Ga", 0.5, 0.3333, 0.4355], ["Ga", 0.6667, 0.6667, 0.4355], ["Ga", 0.8333, 1.0, 0.4355], ["Ga", 0.6667, 0.1667, 0.4355], ["Ga", 0.8333, 0.5, 0.4355], ["Ga", 0.0, 0.8333, 0.4355], ["Ga", 1.0, 0.3333, 0.4355], ["N", 0.0, 0.5, 0.4217], ["N", 0.1667, 0.8333, 0.4217], ["N", 0.0, 0.0, 0.4217], ["N", 0.1667, 0.3333, 0.4217], ["N", 0.3333, 0.6667, 0.4217], ["N", 0.3333, 0.1667, 0.4217], ["N", 0.5, 0.5, 0.4217], ["N", 0.6667, 0.8333, 0.4217], ["N", 0.5, 0.0, 0.4217], ["N", 0.6667, 0.3333, 0.4217], ["N", 0.8333, 0.6667, 0.4217], ["N", 0.8333, 0.1667, 0.4217], ["Ga", 0.0, 0.5, 0.3797], ["Ga", 0.1667, 0.8333, 0.3797], ["Ga", 0.0, 0.0, 0.3797], ["Ga", 0.1667, 0.3333, 0.3797], ["Ga", 0.3333, 0.6667, 0.3797], ["Ga", 0.3333, 0.1667, 0.3797], ["Ga", 0.5, 0.5, 0.3797], ["Ga", 0.6667, 0.8333, 0.3797], ["Ga", 0.5, 0.0, 0.3797], ["Ga", 0.6667, 0.3333, 0.3797], ["Ga", 0.8333, 0.6667, 0.3797], ["Ga", 0.8333, 0.1667, 0.3797], ["N", 0.1667, 0.6667, 0.3659], ["N", 0.3333, 1.0, 0.3659], ["N", 0.1667, 0.1667, 0.3659], ["N", 0.3333, 0.5, 0.3659], ["N", 0.5, 0.8333, 0.3659], ["N", 0.5, 0.3333, 0.3659], ["N", 0.6667, 0.6667, 0.3659], ["N", 0.8333, 1.0, 0.3659], ["N", 0.6667, 0.1667, 0.3659], ["N", 0.8333, 0.5, 0.3659], ["N", 0.0, 0.8333, 0.3659], ["N", 1.0, 0.3333, 0.3659], ["H", 0.3333, 1.0, 0.344], ["H", 0.1667, 0.1667, 0.344], ["H", 0.3333, 0.5, 0.344], ["H", 0.5, 0.8333, 0.344], ["H", 0.6667, 0.6667, 0.344], ["H", 0.6667, 0.1667, 0.344], ["H", 0.8333, 0.5, 0.344], ["H", 0.0, 0.8333, 0.344], ["H", 1.0, 0.3333, 0.344], ["Ga", 0.0024, 0.5027, 0.0018], ["Ga", 0.1673, 0.836, 0.001], ["Ga", 0.003, 0.9991, 0.9982], ["Ga", 0.1661, 0.3359, 0.9985], ["Ga", 0.332, 0.67, 0.0012], ["Ga", 0.3378, 0.166, 0.9903], ["Ga", 0.5043, 0.5167, 0.001], ["Ga", 0.6581, 0.8257, 0.9991], ["Ga", 0.4955, 0.0133, 0.0032], ["Ga", 0.6705, 0.3415, 0.0055], ["Ga", 0.8398, 0.67, 0.0018], ["Ga", 0.8218, 0.1626, 0.9983], ["N", 0.1692, 0.6693, 0.0155], ["N", 0.3246, 0.0055, 0.0146], ["N", 0.1699, 0.1697, 0.0106], ["N", 0.3335, 0.5043, 0.014], ["N", 0.499, 0.8422, 0.0126], ["N", 0.4966, 0.3402, 0.0102], ["N", 0.6736, 0.6712, 0.0151], ["N", 0.8287, 0.9964, 0.0108], ["N", 0.6672, 0.1728, 0.0171], ["N", 0.8387, 0.5049, 0.0163], ["N", 0.002, 0.836, 0.0145], ["N", 0.9937, 0.3283, 0.0124], ["Ga", 0.1673, 0.6676, 0.0565], ["Ga", 0.3312, 0.0015, 0.0556], ["Ga", 0.1683, 0.1668, 0.0534], ["Ga", 0.3325, 0.4999, 0.0559], ["Ga", 0.5002, 0.8348, 0.0555], ["Ga", 0.4965, 0.3323, 0.0546], ["Ga", 0.6679, 0.6672, 0.0565], ["Ga", 0.8333, 0.9997, 0.0544], ["Ga", 0.6677, 0.167, 0.0574], ["Ga", 0.8349, 0.5013, 0.0572], ["Ga", 0.0008, 0.8343, 0.0559], ["Ga", 0.9988, 0.3318, 0.0549], ["N", 0.0, 0.5, 0.0696], ["N", 0.1667, 0.8333, 0.0696], ["N", 0.0, 0.0, 0.0696], ["N", 0.1667, 0.3333, 0.0696], ["N", 0.3333, 0.6667, 0.0696], ["N", 0.3333, 0.1667, 0.0696], ["N", 0.5, 0.5, 0.0696], ["N", 0.6667, 0.8333, 0.0696], ["N", 0.5, 0.0, 0.0696], ["N", 0.6667, 0.3333, 0.0696], ["N", 0.8333, 0.6667, 0.0696], ["N", 0.8333, 0.1667, 0.0696], ["Ga", 0.0, 0.5, 0.1116], ["Ga", 0.1667, 0.8333, 0.1116], ["Ga", 0.0, 0.0, 0.1116], ["Ga", 0.1667, 0.3333, 0.1116], ["Ga", 0.3333, 0.6667, 0.1116], ["Ga", 0.3333, 0.1667, 0.1116], ["Ga", 0.5, 0.5, 0.1116], ["Ga", 0.6667, 0.8333, 0.1116], ["Ga", 0.5, 0.0, 0.1116], ["Ga", 0.6667, 0.3333, 0.1116], ["Ga", 0.8333, 0.6667, 0.1116], ["Ga", 0.8333, 0.1667, 0.1116], ["N", 0.1667, 0.6667, 0.1254], ["N", 0.3333, 1.0, 0.1254], ["N", 0.1667, 0.1667, 0.1254], ["N", 0.3333, 0.5, 0.1254], ["N", 0.5, 0.8333, 0.1254], ["N", 0.5, 0.3333, 0.1254], ["N", 0.6667, 0.6667, 0.1254], ["N", 0.8333, 1.0, 0.1254], ["N", 0.6667, 0.1667, 0.1254], ["N", 0.8333, 0.5, 0.1254], ["N", 0.0, 0.8333, 0.1254], ["N", 1.0, 0.3333, 0.1254], ["Ga", 0.1667, 0.6667, 0.1674], ["Ga", 0.3333, 1.0, 0.1674], ["Ga", 0.1667, 0.1667, 0.1674], ["Ga", 0.3333, 0.5, 0.1674], ["Ga", 0.5, 0.8333, 0.1674], ["Ga", 0.5, 0.3333, 0.1674], ["Ga", 0.6667, 0.6667, 0.1674], ["Ga", 0.8333, 1.0, 0.1674], ["Ga", 0.6667, 0.1667, 0.1674], ["Ga", 0.8333, 0.5, 0.1674], ["Ga", 0.0, 0.8333, 0.1674], ["Ga", 1.0, 0.3333, 0.1674], ["N", 0.0, 0.5, 0.1812], ["N", 0.1667, 0.8333, 0.1812], ["N", 0.0, 0.0, 0.1812], ["N", 0.1667, 0.3333, 0.1812], ["N", 0.3333, 0.6667, 0.1812], ["N", 0.3333, 0.1667, 0.1812], ["N", 0.5, 0.5, 0.1812], ["N", 0.6667, 0.8333, 0.1812], ["N", 0.5, 0.0, 0.1812], ["N", 0.6667, 0.3333, 0.1812], ["N", 0.8333, 0.6667, 0.1812], ["N", 0.8333, 0.1667, 0.1812], ["Ga", 0.0, 0.5, 0.2232], ["Ga", 0.1667, 0.8333, 0.2232], ["Ga", 0.0, 0.0, 0.2232], ["Ga", 0.1667, 0.3333, 0.2232], ["Ga", 0.3333, 0.6667, 0.2232], ["Ga", 0.3333, 0.1667, 0.2232], ["Ga", 0.5, 0.5, 0.2232], ["Ga", 0.6667, 0.8333, 0.2232], ["Ga", 0.5, 0.0, 0.2232], ["Ga", 0.6667, 0.3333, 0.2232], ["Ga", 0.8333, 0.6667, 0.2232], ["Ga", 0.8333, 0.1667, 0.2232], ["N", 0.1667, 0.6667, 0.237], ["N", 0.3333, 1.0, 0.237], ["N", 0.1667, 0.1667, 0.237], ["N", 0.3333, 0.5, 0.237], ["N", 0.5, 0.8333, 0.237], ["N", 0.5, 0.3333, 0.237], ["N", 0.6667, 0.6667, 0.237], ["N", 0.8333, 1.0, 0.237], ["N", 0.6667, 0.1667, 0.237], ["N", 0.8333, 0.5, 0.237], ["N", 0.0, 0.8333, 0.237], ["N", 1.0, 0.3333, 0.237], ["H", 0.3333, 1.0, 0.2589], ["H", 0.1667, 0.1667, 0.2589], ["H", 0.3333, 0.5, 0.2589], ["H", 0.5, 0.8333, 0.2589], ["H", 0.6667, 0.6667, 0.2589], ["H", 0.6667, 0.1667, 0.2589], ["H", 0.8333, 0.5, 0.2589], ["H", 0.0, 0.8333, 0.2589], ["H", 1.0, 0.3333, 0.2589], ["O", 0.8761, 0.7835, 0.6518], ["O", 0.6635, 0.7019, 0.8425], ["O", 0.2813, 0.158, 0.6404], ["Si", 0.7874, 0.8129, 0.7166], ["O", 0.1716, 0.614, 0.8179], ["O", 0.8977, 0.7613, 0.7085], ["O", 0.5554, 0.1107, 0.8224], ["O", 0.2366, 0.5423, 0.7712], ["Si", 0.7358, 0.7259, 0.874], ["O", 0.3522, 0.8031, 0.7832], ["O", 0.5025, 0.0384, 0.8746], ["O", 0.342, 0.7202, 0.7289], ["Si", 0.5251, 0.4793, 0.9113], ["O", 0.609, 0.476, 0.9396], ["Si", 0.7812, 0.7937, 0.7838], ["O", 0.922, 0.881, 0.8022], ["O", 0.8086, 0.8486, 0.7506], ["O", 0.5404, 0.6807, 0.9702], ["O", 0.2045, 0.362, 0.647], ["O", 0.9794, 0.4978, 0.8712], ["O", 0.7218, 0.0743, 0.9], ["O", 0.7199, 0.3564, 0.9649], ["O", 0.6922, 0.8606, 0.6411], ["O", 0.9603, 0.1572, 0.7741], ["O", 0.1831, 0.2713, 0.9126], ["Si", 0.5662, 0.7481, 0.8248], ["O", 0.6673, 0.5104, 0.6278], ["Si", 0.3761, 0.8577, 0.7116], ["O", 0.4863, 0.1108, 0.9709], ["O", 0.1966, 0.5943, 0.6808], ["O", 0.8431, 0.6429, 0.9634], ["Si", 0.1269, 0.2285, 0.7806], ["O", 0.5963, 0.1978, 0.9208], ["O", 0.9625, 0.0182, 0.9027], ["O", 0.3953, 0.7115, 0.6372], ["O", 0.1323, 0.659, 0.9151], ["O", 0.789, 0.4809, 0.7285], ["Si", 0.3635, 0.6906, 0.7612], ["Si", 0.1236, 0.4369, 0.6669], ["O", 0.3578, 0.4892, 0.7149], ["Si", 0.7863, 0.5244, 0.7992], ["O", 0.0067, 0.6573, 0.6732], ["O", 0.4926, 0.6577, 0.7585], ["Si", 0.921, 0.4999, 0.7469], ["O", 0.7267, 0.1243, 0.9631], ["O", 0.4232, 0.3187, 0.9017], ["O", 0.7925, 0.1704, 0.6409], ["Si", 0.6317, 0.1882, 0.9536], ["O", 0.835, 0.3083, 0.8267], ["Si", 0.7655, 0.5033, 0.9454], ["O", 0.0354, 0.544, 0.9638], ["O", 0.0902, 0.9987, 0.8468], ["Si", 0.839, 0.9147, 0.657], ["O", 0.2236, 0.8335, 0.7035], ["Si", 0.0442, 0.9654, 0.8809], ["O", 0.4517, 0.8637, 0.6821], ["O", 0.5467, 0.4539, 0.7409], ["Si", 0.4878, 0.9739, 0.843], ["Si", 0.0987, 0.3149, 0.9345], ["O", 0.6041, 0.2376, 0.7381], ["O", 0.6708, 0.3578, 0.7948], ["Si", 0.6738, 0.9199, 0.9127], ["O", 0.5182, 0.0082, 0.6381], ["Si", 0.1634, 0.6807, 0.9494], ["O", 0.5534, 0.3318, 0.6923], ["Si", 0.24, 0.7824, 0.8095], ["O", 0.9075, 0.7991, 0.8769], ["Si", 0.2186, 0.336, 0.7151], ["O", 0.3019, 0.1845, 0.9513], ["O", 0.7182, 0.3017, 0.8731], ["Si", 0.6079, 0.4179, 0.6607], ["Si", 0.1186, 0.6681, 0.6967], ["O", 0.7396, 0.5439, 0.677], ["Si", 0.2455, 0.5242, 0.8057], ["O", 0.9734, 0.1709, 0.9482], ["O", 0.4084, 0.6119, 0.8183], ["O", 0.6415, 0.141, 0.6877], ["O", 0.9208, 0.563, 0.7786], ["O", 0.9716, 0.0428, 0.6415], ["Si", 0.4527, 0.6826, 0.9419], ["O", 0.821, 0.5324, 0.8339], ["O", 0.1957, 0.8268, 0.9624], ["Si", 0.639, 0.1567, 0.8909], ["O", 0.7637, 0.1124, 0.7316], ["Si", 0.2965, 0.2838, 0.6597], ["O", 0.3251, 0.8736, 0.837], ["O", 0.9271, 0.3592, 0.7528], ["O", 0.0038, 0.9595, 0.9598], ["O", 0.0533, 0.5984, 0.7274], ["O", 0.2522, 0.2417, 0.6929], ["Si", 0.6215, 0.3795, 0.724], ["Si", 0.9972, 0.5089, 0.9059], ["Si", 0.8815, 0.6873, 0.6778], ["O", 0.1579, 0.1098, 0.7942], ["O", 0.8226, 0.931, 0.6918], ["O", 0.6868, 0.8264, 0.8883], ["O", 0.5571, 0.8749, 0.8404], ["Si", 0.0828, 0.9611, 0.8123], ["O", 0.1775, 0.3536, 0.8057], ["Si", 0.3917, 0.8436, 0.6501], ["O", 0.5151, 0.8322, 0.9256], ["Si", 0.8411, 0.4145, 0.8518], ["O", 0.6291, 0.2851, 0.6437], ["O", 0.1422, 0.854, 0.8036], ["Si", 0.9343, 0.0155, 0.9374], ["Si", 0.6515, 0.1506, 0.6538], ["O", 0.1921, 0.2777, 0.748], ["O", 0.6596, 0.8199, 0.7963], ["O", 0.8525, 0.4957, 0.9184], ["O", 0.7655, 0.9199, 0.94], ["Si", 0.5059, 0.5709, 0.7315], ["O", 0.2515, 0.8439, 0.6411], ["O", 0.7319, 0.6282, 0.7885], ["Si", 0.6262, 0.1206, 0.7221], ["O", 0.6274, 0.6882, 0.7112], ["O", 0.6496, 0.5716, 0.8886], ["Si", 0.6931, 0.2307, 0.8068], ["O", 0.4397, 0.5616, 0.9202], ["O", 0.3111, 0.6717, 0.9576], ["Si", 0.8502, 0.195, 0.7601], ["O", 0.4815, 0.9848, 0.7311], ["O", 0.1943, 0.3986, 0.9615], ["O", 0.4557, 0.4133, 0.6535], ["O", 0.1984, 0.0477, 0.898], ["O", 0.027, 0.3871, 0.9162], ["O", 0.7249, 0.1485, 0.7827], ["O", 0.0947, 0.3469, 0.6972], ["Si", 0.2775, 0.1966, 0.9174], ["O", 0.0213, 0.4399, 0.643]]}, "structure_after_r2scan": {"lattice_angstrom": [[9.567, 5.524, 0.0], [-9.567, 5.524, 0.0], [0.0, 0.0, 46.539]], "sites_fractional": [["Ga", 0.0066, 0.4922, 0.6053], ["Ga", 0.174, 0.8307, 0.6052], ["Ga", 0.9982, 0.0038, 0.6045], ["Ga", 0.1695, 0.3336, 0.6029], ["Ga", 0.3411, 0.6683, 0.6004], ["Ga", 0.3268, 0.1624, 0.6022], ["Ga", 0.5141, 0.4997, 0.6038], ["Ga", 0.6676, 0.8386, 0.6024], ["Ga", 0.5026, 0.0053, 0.5972], ["Ga", 0.6663, 0.3404, 0.6028], ["Ga", 0.8224, 0.659, 0.6055], ["Ga", 0.8317, 0.165, 0.6031], ["N", 0.1674, 0.6613, 0.5898], ["N", 0.3307, 0.9996, 0.5884], ["N", 0.1627, 0.166, 0.5888], ["N", 0.3407, 0.4977, 0.5905], ["N", 0.5046, 0.8388, 0.5867], ["N", 0.4943, 0.3265, 0.5885], ["N", 0.6682, 0.6731, 0.5884], ["N", 0.834, 0.0028, 0.5881], ["N", 0.6696, 0.1742, 0.5879], ["N", 0.8437, 0.5007, 0.5908], ["N", 0.0007, 0.8307, 0.5932], ["N", 0.0025, 0.3283, 0.5893], ["Ga", 0.1656, 0.6657, 0.5477], ["Ga", 0.3318, 0.0, 0.5467], ["Ga", 0.1655, 0.1666, 0.5472], ["Ga", 0.3349, 0.4991, 0.5476], ["Ga", 0.5016, 0.8338, 0.5458], ["Ga", 0.4991, 0.3323, 0.547], ["Ga", 0.6672, 0.668, 0.5471], ["Ga", 0.8333, 0.0005, 0.5471], ["Ga", 0.6685, 0.169, 0.5465], ["Ga", 0.8359, 0.5008, 0.5481], ["Ga", 0.0, 0.833, 0.5491], ["Ga", 0.0002, 0.3327, 0.5474], ["N", 0.0, 0.5, 0.5333], ["N", 0.1667, 0.8333, 0.5333], ["N", 0.0, 0.0, 0.5333], ["N", 0.1667, 0.3333, 0.5333], ["N", 0.3333, 0.6667, 0.5333], ["N", 0.3333, 0.1667, 0.5333], ["N", 0.5, 0.5, 0.5333], ["N", 0.6667, 0.8333, 0.5333], ["N", 0.5, 0.0, 0.5333], ["N", 0.6667, 0.3333, 0.5333], ["N", 0.8333, 0.6667, 0.5333], ["N", 0.8333, 0.1667, 0.5333], ["Ga", 0.0, 0.5, 0.4913], ["Ga", 0.1667, 0.8333, 0.4913], ["Ga", 0.0, 0.0, 0.4913], ["Ga", 0.1667, 0.3333, 0.4913], ["Ga", 0.3333, 0.6667, 0.4913], ["Ga", 0.3333, 0.1667, 0.4913], ["Ga", 0.5, 0.5, 0.4913], ["Ga", 0.6667, 0.8333, 0.4913], ["Ga", 0.5, 0.0, 0.4913], ["Ga", 0.6667, 0.3333, 0.4913], ["Ga", 0.8333, 0.6667, 0.4913], ["Ga", 0.8333, 0.1667, 0.4913], ["N", 0.1667, 0.6667, 0.4775], ["N", 0.3333, 1.0, 0.4775], ["N", 0.1667, 0.1667, 0.4775], ["N", 0.3333, 0.5, 0.4775], ["N", 0.5, 0.8333, 0.4775], ["N", 0.5, 0.3333, 0.4775], ["N", 0.6667, 0.6667, 0.4775], ["N", 0.8333, 1.0, 0.4775], ["N", 0.6667, 0.1667, 0.4775], ["N", 0.8333, 0.5, 0.4775], ["N", 0.0, 0.8333, 0.4775], ["N", 1.0, 0.3333, 0.4775], ["Ga", 0.1667, 0.6667, 0.4355], ["Ga", 0.3333, 1.0, 0.4355], ["Ga", 0.1667, 0.1667, 0.4355], ["Ga", 0.3333, 0.5, 0.4355], ["Ga", 0.5, 0.8333, 0.4355], ["Ga", 0.5, 0.3333, 0.4355], ["Ga", 0.6667, 0.6667, 0.4355], ["Ga", 0.8333, 1.0, 0.4355], ["Ga", 0.6667, 0.1667, 0.4355], ["Ga", 0.8333, 0.5, 0.4355], ["Ga", 0.0, 0.8333, 0.4355], ["Ga", 1.0, 0.3333, 0.4355], ["N", 0.0, 0.5, 0.4217], ["N", 0.1667, 0.8333, 0.4217], ["N", 0.0, 0.0, 0.4217], ["N", 0.1667, 0.3333, 0.4217], ["N", 0.3333, 0.6667, 0.4217], ["N", 0.3333, 0.1667, 0.4217], ["N", 0.5, 0.5, 0.4217], ["N", 0.6667, 0.8333, 0.4217], ["N", 0.5, 0.0, 0.4217], ["N", 0.6667, 0.3333, 0.4217], ["N", 0.8333, 0.6667, 0.4217], ["N", 0.8333, 0.1667, 0.4217], ["Ga", 0.0, 0.5, 0.3797], ["Ga", 0.1667, 0.8333, 0.3797], ["Ga", 0.0, 0.0, 0.3797], ["Ga", 0.1667, 0.3333, 0.3797], ["Ga", 0.3333, 0.6667, 0.3797], ["Ga", 0.3333, 0.1667, 0.3797], ["Ga", 0.5, 0.5, 0.3797], ["Ga", 0.6667, 0.8333, 0.3797], ["Ga", 0.5, 0.0, 0.3797], ["Ga", 0.6667, 0.3333, 0.3797], ["Ga", 0.8333, 0.6667, 0.3797], ["Ga", 0.8333, 0.1667, 0.3797], ["N", 0.1667, 0.6667, 0.3659], ["N", 0.3333, 1.0, 0.3659], ["N", 0.1667, 0.1667, 0.3659], ["N", 0.3333, 0.5, 0.3659], ["N", 0.5, 0.8333, 0.3659], ["N", 0.5, 0.3333, 0.3659], ["N", 0.6667, 0.6667, 0.3659], ["N", 0.8333, 1.0, 0.3659], ["N", 0.6667, 0.1667, 0.3659], ["N", 0.8333, 0.5, 0.3659], ["N", 0.0, 0.8333, 0.3659], ["N", 1.0, 0.3333, 0.3659], ["H", 0.3333, 1.0, 0.344], ["H", 0.1667, 0.1667, 0.344], ["H", 0.3333, 0.5, 0.344], ["H", 0.5, 0.8333, 0.344], ["H", 0.6667, 0.6667, 0.344], ["H", 0.6667, 0.1667, 0.344], ["H", 0.8333, 0.5, 0.344], ["H", 0.0, 0.8333, 0.344], ["H", 1.0, 0.3333, 0.344], ["Ga", 0.0015, 0.4993, 0.0019], ["Ga", 0.1668, 0.8325, 0.0007], ["Ga", 0.0021, 0.9952, 0.9983], ["Ga", 0.1659, 0.3325, 0.9986], ["Ga", 0.3312, 0.6662, 0.0012], ["Ga", 0.3375, 0.1626, 0.9905], ["Ga", 0.5034, 0.5127, 0.001], ["Ga", 0.6572, 0.8218, 0.9989], ["Ga", 0.4949, 0.0096, 0.0034], ["Ga", 0.6702, 0.3381, 0.0054], ["Ga", 0.8384, 0.6665, 0.0014], ["Ga", 0.8217, 0.1591, 0.9985], ["N", 0.1687, 0.6663, 0.0155], ["N", 0.3241, 0.0019, 0.0146], ["N", 0.1693, 0.1662, 0.0106], ["N", 0.333, 0.5013, 0.014], ["N", 0.4982, 0.8384, 0.0125], ["N", 0.4967, 0.3369, 0.0104], ["N", 0.6726, 0.6679, 0.0151], ["N", 0.8279, 0.9927, 0.0108], ["N", 0.6669, 0.1698, 0.017], ["N", 0.8381, 0.5022, 0.0162], ["N", 0.0013, 0.8321, 0.0142], ["N", 0.9938, 0.3256, 0.0124], ["Ga", 0.1672, 0.6674, 0.0565], ["Ga", 0.331, 0.0012, 0.0556], ["Ga", 0.1682, 0.1666, 0.0535], ["Ga", 0.3325, 0.4997, 0.0559], ["Ga", 0.5, 0.8345, 0.0555], ["Ga", 0.4964, 0.3322, 0.0546], ["Ga", 0.668, 0.6671, 0.0565], ["Ga", 0.8332, 0.9994, 0.0544], ["Ga", 0.6676, 0.1668, 0.0574], ["Ga", 0.8349, 0.5012, 0.0571], ["Ga", 0.0007, 0.8339, 0.0557], ["Ga", 0.9988, 0.3317, 0.0549], ["N", 0.0, 0.5, 0.0696], ["N", 0.1667, 0.8333, 0.0696], ["N", 0.0, 0.0, 0.0696], ["N", 0.1667, 0.3333, 0.0696], ["N", 0.3333, 0.6667, 0.0696], ["N", 0.3333, 0.1667, 0.0696], ["N", 0.5, 0.5, 0.0696], ["N", 0.6667, 0.8333, 0.0696], ["N", 0.5, 0.0, 0.0696], ["N", 0.6667, 0.3333, 0.0696], ["N", 0.8333, 0.6667, 0.0696], ["N", 0.8333, 0.1667, 0.0696], ["Ga", 0.0, 0.5, 0.1116], ["Ga", 0.1667, 0.8333, 0.1116], ["Ga", 0.0, 0.0, 0.1116], ["Ga", 0.1667, 0.3333, 0.1116], ["Ga", 0.3333, 0.6667, 0.1116], ["Ga", 0.3333, 0.1667, 0.1116], ["Ga", 0.5, 0.5, 0.1116], ["Ga", 0.6667, 0.8333, 0.1116], ["Ga", 0.5, 0.0, 0.1116], ["Ga", 0.6667, 0.3333, 0.1116], ["Ga", 0.8333, 0.6667, 0.1116], ["Ga", 0.8333, 0.1667, 0.1116], ["N", 0.1667, 0.6667, 0.1254], ["N", 0.3333, 1.0, 0.1254], ["N", 0.1667, 0.1667, 0.1254], ["N", 0.3333, 0.5, 0.1254], ["N", 0.5, 0.8333, 0.1254], ["N", 0.5, 0.3333, 0.1254], ["N", 0.6667, 0.6667, 0.1254], ["N", 0.8333, 1.0, 0.1254], ["N", 0.6667, 0.1667, 0.1254], ["N", 0.8333, 0.5, 0.1254], ["N", 0.0, 0.8333, 0.1254], ["N", 1.0, 0.3333, 0.1254], ["Ga", 0.1667, 0.6667, 0.1674], ["Ga", 0.3333, 1.0, 0.1674], ["Ga", 0.1667, 0.1667, 0.1674], ["Ga", 0.3333, 0.5, 0.1674], ["Ga", 0.5, 0.8333, 0.1674], ["Ga", 0.5, 0.3333, 0.1674], ["Ga", 0.6667, 0.6667, 0.1674], ["Ga", 0.8333, 1.0, 0.1674], ["Ga", 0.6667, 0.1667, 0.1674], ["Ga", 0.8333, 0.5, 0.1674], ["Ga", 0.0, 0.8333, 0.1674], ["Ga", 1.0, 0.3333, 0.1674], ["N", 0.0, 0.5, 0.1812], ["N", 0.1667, 0.8333, 0.1812], ["N", 0.0, 0.0, 0.1812], ["N", 0.1667, 0.3333, 0.1812], ["N", 0.3333, 0.6667, 0.1812], ["N", 0.3333, 0.1667, 0.1812], ["N", 0.5, 0.5, 0.1812], ["N", 0.6667, 0.8333, 0.1812], ["N", 0.5, 0.0, 0.1812], ["N", 0.6667, 0.3333, 0.1812], ["N", 0.8333, 0.6667, 0.1812], ["N", 0.8333, 0.1667, 0.1812], ["Ga", 0.0, 0.5, 0.2232], ["Ga", 0.1667, 0.8333, 0.2232], ["Ga", 0.0, 0.0, 0.2232], ["Ga", 0.1667, 0.3333, 0.2232], ["Ga", 0.3333, 0.6667, 0.2232], ["Ga", 0.3333, 0.1667, 0.2232], ["Ga", 0.5, 0.5, 0.2232], ["Ga", 0.6667, 0.8333, 0.2232], ["Ga", 0.5, 0.0, 0.2232], ["Ga", 0.6667, 0.3333, 0.2232], ["Ga", 0.8333, 0.6667, 0.2232], ["Ga", 0.8333, 0.1667, 0.2232], ["N", 0.1667, 0.6667, 0.237], ["N", 0.3333, 1.0, 0.237], ["N", 0.1667, 0.1667, 0.237], ["N", 0.3333, 0.5, 0.237], ["N", 0.5, 0.8333, 0.237], ["N", 0.5, 0.3333, 0.237], ["N", 0.6667, 0.6667, 0.237], ["N", 0.8333, 1.0, 0.237], ["N", 0.6667, 0.1667, 0.237], ["N", 0.8333, 0.5, 0.237], ["N", 0.0, 0.8333, 0.237], ["N", 1.0, 0.3333, 0.237], ["H", 0.3333, 1.0, 0.2589], ["H", 0.1667, 0.1667, 0.2589], ["H", 0.3333, 0.5, 0.2589], ["H", 0.5, 0.8333, 0.2589], ["H", 0.6667, 0.6667, 0.2589], ["H", 0.6667, 0.1667, 0.2589], ["H", 0.8333, 0.5, 0.2589], ["H", 0.0, 0.8333, 0.2589], ["H", 1.0, 0.3333, 0.2589], ["O", 0.8721, 0.7776, 0.6526], ["O", 0.6575, 0.6924, 0.8428], ["O", 0.2795, 0.1545, 0.6405], ["Si", 0.7817, 0.8063, 0.7173], ["O", 0.1649, 0.6053, 0.8182], ["O", 0.8919, 0.7544, 0.7094], ["O", 0.5493, 0.1011, 0.8229], ["O", 0.2304, 0.5351, 0.7714], ["Si", 0.7313, 0.7165, 0.8741], ["O", 0.346, 0.7948, 0.7837], ["O", 0.4977, 0.0293, 0.8752], ["O", 0.3369, 0.7137, 0.7294], ["Si", 0.5213, 0.4701, 0.9114], ["O", 0.6063, 0.4678, 0.9395], ["Si", 0.7749, 0.7852, 0.7844], ["O", 0.9157, 0.8726, 0.8028], ["O", 0.8022, 0.8409, 0.7513], ["O", 0.5387, 0.6754, 0.97], ["O", 0.2015, 0.3578, 0.6473], ["O", 0.9756, 0.4884, 0.8712], ["O", 0.7184, 0.0653, 0.9], ["O", 0.7193, 0.351, 0.9648], ["O", 0.6911, 0.8575, 0.6413], ["O", 0.9536, 0.1487, 0.7744], ["O", 0.1788, 0.2615, 0.9125], ["Si", 0.5596, 0.7387, 0.8253], ["O", 0.6645, 0.5072, 0.6284], ["Si", 0.3707, 0.8514, 0.7121], ["O", 0.4859, 0.1062, 0.9709], ["O", 0.192, 0.5881, 0.6815], ["O", 0.8404, 0.637, 0.9631], ["Si", 0.1201, 0.2199, 0.7808], ["O", 0.5946, 0.1906, 0.9209], ["O", 0.9585, 0.0089, 0.903], ["O", 0.3906, 0.7069, 0.6377], ["O", 0.1299, 0.6507, 0.9149], ["O", 0.784, 0.4741, 0.729], ["Si", 0.3577, 0.6834, 0.7616], ["Si", 0.1197, 0.4316, 0.6671], ["O", 0.3519, 0.4818, 0.7152], ["Si", 0.7799, 0.5153, 0.7997], ["O", 0.0011, 0.6503, 0.674], ["O", 0.486, 0.6494, 0.759], ["Si", 0.9156, 0.4923, 0.7475], ["O", 0.7262, 0.1194, 0.9633], ["O", 0.4192, 0.3095, 0.9017], ["O", 0.7891, 0.1661, 0.6413], ["Si", 0.631, 0.1827, 0.9536], ["O", 0.8294, 0.299, 0.8269], ["Si", 0.7636, 0.4969, 0.9452], ["O", 0.0334, 0.5376, 0.9638], ["O", 0.085, 0.9902, 0.8471], ["Si", 0.8366, 0.9097, 0.6576], ["O", 0.218, 0.8267, 0.7042], ["Si", 0.0397, 0.9558, 0.8812], ["O", 0.4461, 0.8579, 0.6826], ["O", 0.5412, 0.4468, 0.7412], ["Si", 0.4817, 0.9644, 0.8435], ["Si", 0.0956, 0.306, 0.9345], ["O", 0.5991, 0.2313, 0.7384], ["O", 0.6646, 0.3488, 0.7952], ["Si", 0.6703, 0.9111, 0.9128], ["O", 0.5146, 0.0039, 0.6386], ["Si", 0.1609, 0.6738, 0.9493], ["O", 0.549, 0.3264, 0.6925], ["Si", 0.2335, 0.7739, 0.8099], ["O", 0.903, 0.7895, 0.877], ["Si", 0.2125, 0.3286, 0.7153], ["O", 0.2993, 0.1774, 0.9514], ["O", 0.7143, 0.2923, 0.8733], ["Si", 0.604, 0.4133, 0.661], ["Si", 0.1134, 0.6612, 0.6974], ["O", 0.7349, 0.5382, 0.6777], ["Si", 0.239, 0.516, 0.8059], ["O", 0.9701, 0.1626, 0.9483], ["O", 0.4018, 0.6031, 0.8186], ["O", 0.6372, 0.1358, 0.6881], ["O", 0.9149, 0.5546, 0.7792], ["O", 0.9708, 0.0375, 0.6424], ["Si", 0.4497, 0.6747, 0.9418], ["O", 0.8153, 0.523, 0.8343], ["O", 0.1925, 0.8201, 0.9621], ["Si", 0.6353, 0.1476, 0.8911], ["O", 0.7578, 0.105, 0.7319], ["Si", 0.2928, 0.2789, 0.6599], ["O", 0.3187, 0.8645, 0.8375], ["O", 0.921, 0.3512, 0.7533], ["O", 0.9999, 0.9513, 0.9601], ["O", 0.0483, 0.5913, 0.728], ["O", 0.2477, 0.2355, 0.693], ["Si", 0.6166, 0.3731, 0.7243], ["Si", 0.9947, 0.5006, 0.9059], ["Si", 0.8765, 0.6811, 0.6786], ["O", 0.1509, 0.1013, 0.7944], ["O", 0.8179, 0.9246, 0.6924], ["O", 0.683, 0.8173, 0.8885], ["O", 0.5507, 0.8654, 0.8409], ["Si", 0.0767, 0.953, 0.8126], ["O", 0.1708, 0.3454, 0.8057], ["Si", 0.3873, 0.8392, 0.6505], ["O", 0.5114, 0.8236, 0.9254], ["Si", 0.8364, 0.4052, 0.852], ["O", 0.6257, 0.2806, 0.6441], ["O", 0.136, 0.8459, 0.804], ["Si", 0.9306, 0.0069, 0.9376], ["Si", 0.648, 0.1461, 0.6542], ["O", 0.1856, 0.2695, 0.7481], ["O", 0.6533, 0.8112, 0.797], ["O", 0.8503, 0.4883, 0.9182], ["O", 0.7617, 0.9117, 0.9402], ["Si", 0.4999, 0.5635, 0.7319], ["O", 0.2476, 0.8399, 0.6414], ["O", 0.7258, 0.6196, 0.789], ["Si", 0.621, 0.1143, 0.7224], ["O", 0.6218, 0.6814, 0.7118], ["O", 0.6453, 0.5622, 0.8886], ["Si", 0.6866, 0.2214, 0.8072], ["O", 0.4363, 0.5529, 0.9203], ["O", 0.3086, 0.665, 0.9575], ["Si", 0.8437, 0.1868, 0.7605], ["O", 0.4765, 0.9786, 0.7315], ["O", 0.1927, 0.3906, 0.9612], ["O", 0.4518, 0.4088, 0.6539], ["O", 0.1938, 0.0379, 0.8984], ["O", 0.0239, 0.3783, 0.9162], ["O", 0.7183, 0.1396, 0.783], ["O", 0.0892, 0.3399, 0.6972], ["Si", 0.2738, 0.1874, 0.9175], ["O", 0.0192, 0.4366, 0.643]]}, "definitions": "The barrier for holes is the channel's valence edge less the insulator's, and that for electrons is the insulator's conduction edge less the channel's. By our own rule, the glass's valence edge passes over one filled level for every 20 anions, which in oxides usually puts it 0.2 to 0.7 eV under the highest, and with nitrogen can put it further. Its conduction edge passes over up to as many empty levels that are spread over fewer than ten atoms.", "notes_on_the_results": {"known_limit": "Against 12 measured cases on GaN and SiC, ten of this method's conduction edges were within about 0.8 eV, as often high as low. MgO's was about 3 eV too low, and that of an oxide of Al and Ti 1.5 eV too high. So a change in the barrier for electrons between insulators was no better than predicting none. "}, "run_times": ["r²SCAN and HSE06 on the channel's crystal (4 atoms): 11 s on 16 vCPUs (Intel Xeon).", "melt, quench and vibrations of the glass with PET-MAD, 6 runs (117 atoms): 2,438 to 2,602 s each on 4 vCPUs (AMD EPYC).", "r²SCAN relaxation of the glass in the DFT code, 6 runs (117 atoms): 114 to 294 s each on 16 vCPUs (AMD EPYC, Intel Xeon).", "levels of the glass in the DFT code, once with HSE06 and twice with dielectric-dependent PBE0, 6 runs (117 atoms): 205 to 374 s each on 16 vCPUs (AMD EPYC, Intel Xeon).", "melt and quench of the insulator on the channel with PET-MAD, 10 runs (297 atoms): 925 to 2,233 s each on 16 vCPUs (AMD EPYC, Intel Xeon).", "r²SCAN relaxation of the stack in the DFT code, 10 runs (387 atoms): 253 to 471 s each on 16 vCPUs (AMD EPYC)."]}